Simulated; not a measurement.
{"material": "amorphous SiO₂/largely crystalline HfO₂ with an oxide layer of 75% Ga and 25% Te", "family": "dipole layers between amorphous silica and largely crystalline hafnia", "design": {"dopant": "Te", "codopant": "Ga", "share": 75}, "added_cations_1e14_per_cm2": {"Ga": 5.44, "Te": 1.81}, "method": "Learned potentials made this structure. NEP89 quenched the two films, and PET-MAD relaxed them, and then, with every mass set to 25 u, melted the middle of the stack at 5000 K, held it at 3200 K for 4.5 ps, cooled it to 1400 K in 9 ps and then to 100 K, and relaxed it. r²SCAN at 500 eV (PAW, Γ point, dipole correction) then relaxed it for up to 12 steps, towards 0.12 eV/Å. Atoms tagged 0 stayed where the potentials put them, and those tagged 2 moved as one body. The undoped stacks' and crystalline oxides' values were calculated beforehand in the DFT code, with the same PAW files. A threshold shift is the vacuum step of a blank, which is the same stack with a layer of HfO₂, less this stack's.", "check_against_measurements": "This method missed its check: for six elements, differences between mean shifts were 0.32 V off, where 0.25 was allowed and predicting no change gives 0.44. That supports a large change's direction, and not its size. The other quantities are unchecked. No measured shift was compared for Ga. No measured shift was compared for Te.", "limits": "There is no silicon channel, gate metal or fixed charge, and the layer was put at the interface by hand. The potentials have no explicit long-range electrostatics. PET-MAD's energies favour large dipoles more than r²SCAN's do, so it probably exaggerates differences between layers. The slab's free faces can set its gap. The melt's height is fixed by an assumed volume for each oxide, which the added thickness mostly repeats.", "note": "This is one small glass. Its step scatters from glass to glass by 0.6 to 1.2 V, depending on the layer, so only the mean of many is a prediction. A state's shares are as the DFT code divides it among the atoms, and another division would give other shares.", "zero_of_the_shifts": "The blank only adds HfO₂ to HfO₂, which should shift nothing, yet its vacuum step lies 0.26 ± 0.05 V from that of the stack with no layer, for an unknown cause. So the zero of these shifts is unsure by about that much, and those from the blank were mostly more negative than the measured ones. This layer's mean shift is negative from the blank and positive from the stack with no layer, so the calculation doesn't show which way it moves a threshold.", "threshold_shift_of_all_cells_V": {"mean": -0.071, "standard_error": 0.067, "cells": 128, "mean_from_the_stack_with_no_layer": 0.193}, "r2SCAN": {"vacuum_step_hafnia_less_silica_eV": -2.305, "slab_gap_eV": 3.758, "highest_filled_state_shares": {"O": 0.91, "Si": 0.01, "Hf": 0.02, "Ga": 0.02, "Te": 0.05}, "lowest_empty_state_shares": {"O": 0.47, "Si": 0.01, "Hf": 0.25, "Ga": 0.16, "Te": 0.12}, "threshold_shift_V": 1.298, "largest_force_left_eV_per_angstrom": 0.094, "dopants": {"Ga": {"effective_coordination_number": 4.14, "oxygen_bond_angstrom": 1.86, "share_of_its_oxygens_on_Si": 0.26, "share_of_its_oxygens_on_Hf": 0.61}, "Te": {"effective_coordination_number": 3.02, "oxygen_bond_angstrom": 1.912, "share_of_its_oxygens_on_Si": 0.0, "share_of_its_oxygens_on_Hf": 0.5}}, "Si_O_Si_bridges": 44, "oxygens_on_one_Si": 8, "O_O_bonds": 0}, "structure_from_the_learned_potentials": {"cell_angstrom": [10.5, 10.5, 29.0], "elements": "O Si O Si O O O O O O Si O Si O O O O Si O Si O O O Si O O Si O O O O Si Si Si O O Si O Si O O O O O O O Si Si Si O Si O Si Si O Si O O O O Si O Si Si O O O O O O Si O O Hf O O Hf Hf Hf Hf O Hf O O Hf O Hf Hf Hf Hf O Hf O O O Hf O O Hf Hf O O O O O O O O O O O Hf Hf O O O O O Hf O Hf Hf O Hf Hf O O O Hf O O O O O O O Hf O O O O O O O O O Ga Te O Ga O O O O Ga Ga Ga O Ga O O O O O Te", "tags": "011100111010010010100100011001100000111000110001110100000111101111111011211212222112122221111221122112222122121211212221211211122221121111121211111111111111111111111", "positions_angstrom": [[3.092, 1.121, 7.666], [8.902, 9.122, 10.417], [5.508, 5.937, 9.393], [5.734, 8.667, 11.721], [2.183, 6.984, 5.875], [3.866, 6.94, 7.915], [1.741, 2.209, 9.691], [9.913, 8.47, 9.345], [3.19, 0.924, 11.507], [9.058, 6.115, 8.584], [3.072, 9.893, 10.879], [5.565, 9.463, 7.508], [1.804, 0.98, 8.631], [0.097, 6.399, 10.82], [3.583, 2.873, 5.852], [0.832, 9.074, 6.513], [9.388, 2.777, 10.488], [8.568, 6.41, 7.074], [2.177, 10.131, 9.523], [7.041, 9.083, 8.069], [3.903, 4.361, 8.149], [6.762, 9.959, 11.927], [1.005, 6.893, 8.186], [4.42, 4.039, 6.635], [9.868, 6.897, 6.184], [6.422, 7.158, 11.416], [7.019, 1.084, 12.072], [9.535, 0.22, 5.505], [8.294, 2.97, 8.134], [0.7, 1.712, 12.028], [2.843, 7.981, 14.92], [8.001, 0.454, 6.038], [0.483, 0.132, 6.24], [3.167, 1.306, 6.061], [6.786, 10.088, 5.3], [8.024, 4.979, 6.451], [3.406, 4.995, 11.749], [4.398, 2.639, 14.956], [5.545, 1.48, 14.832], [7.524, 7.674, 7.316], [7.779, 2.079, 5.859], [0.487, 0.898, 7.687], [7.415, 9.008, 9.657], [8.95, 5.696, 12.782], [7.997, 10.326, 7.567], [5.934, 3.531, 6.841], [3.774, 6.914, 6.271], [7.933, 3.086, 9.84], [2.109, 2.13, 11.287], [9.046, 8.232, 11.786], [7.532, 3.424, 6.783], [5.038, 4.86, 11.694], [3.947, 5.738, 9.022], [5.308, 9.598, 5.911], [4.627, 8.132, 5.559], [0.841, 7.464, 6.662], [4.285, 0.281, 5.493], [6.956, 1.92, 10.62], [8.553, 1.398, 12.616], [9.456, 0.126, 10.619], [9.704, 1.504, 11.451], [4.343, 5.45, 5.807], [10.313, 6.901, 9.296], [6.186, 5.624, 10.807], [7.363, 4.531, 10.416], [0.385, 7.288, 13.495], [2.687, 3.539, 11.836], [2.992, 5.693, 10.307], [8.452, 8.899, 17.606], [1.712, 0.873, 5.428], [9.894, 6.884, 12.252], [6.069, 1.554, 13.293], [3.691, 3.152, 21.693], [1.013, 1.686, 18.333], [9.052, 3.428, 15.03], [8.891, 8.398, 23.648], [4.097, 9.063, 16.134], [10.188, 3.147, 23.276], [2.277, 8.4, 22.175], [4.94, 3.148, 23.278], [6.412, 10.148, 21.886], [6.558, 1.451, 18.183], [2.624, 6.747, 18.023], [8.94, 6.647, 21.69], [4.128, 10.027, 19.529], [8.891, 1.4, 23.648], [10.188, 6.647, 23.276], [10.189, 10.147, 23.277], [7.525, 1.398, 22.172], [1.366, 5.06, 17.884], [1.313, 5.396, 15.97], [3.89, 3.03, 19.555], [8.652, 1.187, 17.834], [8.94, 10.146, 21.69], [3.642, 8.4, 23.651], [8.881, 6.833, 19.605], [5.045, 8.136, 19.506], [3.642, 4.904, 23.652], [2.276, 4.901, 22.176], [3.807, 6.548, 19.639], [0.482, 1.787, 16.45], [0.832, 4.898, 23.698], [3.642, 1.401, 23.65], [8.892, 4.899, 23.649], [1.163, 6.65, 21.887], [0.069, 3.582, 18.553], [8.942, 3.148, 21.69], [6.085, 8.397, 23.696], [9.245, 10.316, 15.159], [6.413, 3.147, 21.887], [2.493, 4.847, 19.986], [4.939, 10.147, 23.277], [9.109, 1.701, 15.887], [0.458, 10.21, 18.284], [6.084, 1.397, 23.699], [5.562, 7.863, 16.607], [1.162, 3.148, 21.889], [1.163, 10.15, 21.888], [7.526, 4.898, 22.172], [5.763, 10.077, 18.099], [2.275, 1.399, 22.176], [1.194, 8.342, 18.481], [10.247, 8.46, 19.895], [7.525, 8.398, 22.173], [9.215, 10.221, 19.495], [5.032, 4.917, 19.387], [7.714, 8.555, 19.982], [3.691, 10.149, 21.692], [4.939, 6.647, 23.276], [6.412, 6.647, 21.885], [3.691, 6.651, 21.692], [8.236, 4.925, 20.12], [10.26, 1.452, 19.943], [0.834, 8.398, 23.7], [2.651, 3.371, 17.722], [0.022, 6.454, 18.481], [8.906, 3.04, 19.581], [3.059, 9.617, 17.778], [0.408, 8.169, 16.331], [0.834, 1.397, 23.7], [4.771, 0.079, 15.173], [6.084, 4.897, 23.698], [2.539, 8.424, 20.058], [7.683, 1.33, 20.039], [4.578, 9.22, 10.667], [4.988, 2.655, 17.842], [3.192, 7.823, 13.032], [9.076, 8.581, 15.811], [2.552, 1.425, 19.766], [6.532, 8.3, 18.25], [5.077, 1.337, 19.842], [4.958, 8.365, 13.127], [5.264, 5.0, 16.591], [6.772, 1.56, 15.956], [4.101, 3.463, 16.477], [1.269, 6.936, 15.046], [6.443, 4.94, 18.166], [7.292, 6.551, 18.313], [8.321, 4.809, 14.209], [7.666, 6.226, 15.458], [2.996, 5.988, 12.955], [6.469, 4.533, 13.992], [7.439, 3.422, 18.186], [2.305, 8.905, 11.899], [5.845, 6.023, 14.971]]}, "structure_after_r2SCAN": {"cell_angstrom": [10.5, 10.5, 29.0], "elements": "O Si O Si O O O O O O Si O Si O O O O Si O Si O O O Si O O Si O O O O Si Si Si O O Si O Si O O O O O O O Si Si Si O Si O Si Si O Si O O O O Si O Si Si O O O O O O Si O O Hf O O Hf Hf Hf Hf O Hf O O Hf O Hf Hf Hf Hf O Hf O O O Hf O O Hf Hf O O O O O O O O O O O Hf Hf O O O O O Hf O Hf Hf O Hf Hf O O O Hf O O O O O O O Hf O O O O O O O O O Ga Te O Ga O O O O Ga Ga Ga O Ga O O O O O Te", "tags": "011100111010010010100100011001100000111000110001110100000111101111111011211212222112122221111221122112222122121211212221211211122221121111121211111111111111111111111", "positions_angstrom": [[3.092, 1.121, 7.666], [8.888, 9.14, 10.376], [5.504, 5.961, 9.382], [5.712, 8.677, 11.659], [2.183, 6.984, 5.875], [3.866, 6.94, 7.915], [1.705, 2.176, 9.717], [9.902, 8.492, 9.309], [3.112, 0.846, 11.515], [9.058, 6.115, 8.584], [3.043, 9.849, 10.805], [5.565, 9.463, 7.508], [1.804, 0.98, 8.631], [0.08, 6.395, 10.766], [3.583, 2.873, 5.852], [0.832, 9.074, 6.513], [9.375, 2.804, 10.498], [8.568, 6.41, 7.074], [2.164, 10.106, 9.461], [7.041, 9.083, 8.069], [3.903, 4.361, 8.149], [6.74, 9.963, 11.902], [1.005, 6.893, 8.186], [4.42, 4.039, 6.635], [9.868, 6.897, 6.184], [6.377, 7.14, 11.425], [6.954, 1.096, 11.909], [9.535, 0.22, 5.505], [8.294, 2.97, 8.134], [0.644, 1.707, 12.064], [2.736, 8.038, 14.703], [8.001, 0.454, 6.038], [0.483, 0.132, 6.24], [3.167, 1.306, 6.061], [6.786, 10.088, 5.3], [8.024, 4.979, 6.451], [3.38, 4.935, 11.702], [4.149, 2.828, 14.501], [5.28, 1.657, 14.411], [7.524, 7.674, 7.316], [7.779, 2.079, 5.859], [0.487, 0.898, 7.687], [7.391, 9.016, 9.656], [8.796, 5.712, 12.605], [7.997, 10.326, 7.567], [5.934, 3.531, 6.841], [3.774, 6.914, 6.271], [7.941, 3.088, 9.789], [2.064, 2.079, 11.308], [8.983, 8.237, 11.725], [7.532, 3.424, 6.783], [5.006, 4.815, 11.623], [3.947, 5.738, 9.022], [5.308, 9.598, 5.911], [4.627, 8.132, 5.559], [0.841, 7.464, 6.662], [4.285, 0.281, 5.493], [6.984, 1.863, 10.445], [8.451, 1.45, 12.589], [9.42, 0.144, 10.63], [9.66, 1.525, 11.45], [4.343, 5.45, 5.807], [10.304, 6.92, 9.263], [6.174, 5.602, 10.784], [7.336, 4.505, 10.38], [0.269, 7.264, 13.367], [2.664, 3.488, 11.824], [2.967, 5.669, 10.286], [8.265, 8.86, 17.114], [1.712, 0.873, 5.428], [9.803, 6.864, 12.135], [5.854, 1.694, 12.902], [3.438, 3.231, 21.197], [0.797, 1.727, 17.851], [8.981, 3.507, 14.843], [8.639, 8.478, 23.152], [3.99, 9.237, 15.762], [9.936, 3.226, 22.78], [2.025, 8.479, 21.679], [4.688, 3.227, 22.781], [6.159, 10.227, 21.389], [6.317, 1.527, 17.646], [2.389, 6.836, 17.598], [8.688, 6.726, 21.194], [3.876, 10.109, 19.054], [8.639, 1.48, 23.151], [9.936, 6.726, 22.779], [9.937, 10.226, 22.78], [7.273, 1.477, 21.676], [1.15, 5.092, 17.562], [1.345, 5.321, 15.632], [3.674, 3.063, 19.072], [8.399, 1.204, 17.31], [8.688, 10.226, 21.194], [3.39, 8.48, 23.155], [8.627, 6.904, 19.11], [4.812, 8.226, 19.001], [3.389, 4.984, 23.156], [2.023, 4.98, 21.68], [3.598, 6.643, 19.158], [0.285, 1.716, 15.972], [0.58, 4.977, 23.202], [3.389, 1.48, 23.154], [8.639, 4.978, 23.152], [0.911, 6.729, 21.391], [-0.18, 3.608, 18.058], [8.69, 3.227, 21.193], [5.832, 8.476, 23.2], [9.09, 10.231, 14.71], [6.161, 3.226, 21.391], [2.226, 4.942, 19.497], [4.687, 10.226, 22.781], [8.932, 1.659, 15.374], [0.217, 10.264, 17.84], [5.832, 1.477, 23.202], [5.442, 7.96, 16.107], [0.91, 3.227, 21.392], [0.91, 10.229, 21.392], [7.274, 4.977, 21.676], [5.474, 10.147, 17.528], [2.023, 1.478, 21.68], [0.953, 8.412, 18.037], [9.991, 8.514, 19.428], [7.273, 8.478, 21.676], [8.975, 10.289, 19.004], [4.776, 4.957, 18.968], [7.457, 8.659, 19.484], [3.438, 10.228, 21.196], [4.687, 6.726, 22.78], [6.16, 6.726, 21.389], [3.439, 6.73, 21.196], [7.995, 4.99, 19.63], [10.008, 1.52, 19.448], [0.581, 8.477, 23.204], [2.388, 3.356, 17.322], [-0.229, 6.473, 18.04], [8.662, 3.103, 19.088], [2.812, 9.734, 17.342], [0.241, 8.16, 15.98], [0.581, 1.476, 23.204], [4.475, 0.28, 14.741], [5.832, 4.976, 23.202], [2.317, 8.502, 19.597], [7.44, 1.395, 19.529], [4.57, 9.225, 10.594], [4.733, 2.728, 17.33], [3.162, 7.775, 12.874], [8.937, 8.513, 15.339], [2.314, 1.475, 19.337], [6.332, 8.383, 17.761], [4.853, 1.406, 19.343], [4.893, 8.416, 13.051], [4.952, 5.132, 16.224], [6.539, 1.664, 15.491], [3.778, 3.604, 16.03], [1.246, 6.917, 14.838], [6.184, 4.989, 17.74], [6.983, 6.607, 17.929], [8.175, 4.833, 14.031], [7.473, 6.238, 15.239], [2.982, 5.942, 12.905], [6.354, 4.498, 13.833], [7.176, 3.478, 17.724], [2.253, 8.794, 11.728], [5.688, 6.078, 14.633]]}, "run_times": ["melt and quench of 2 cells with the learned potential PET-MAD, 64 runs (165 atoms): 2,039 to 6,008 s each on 4 vCPUs (AMD EPYC, Intel Xeon).", "r²SCAN relaxation, 128 runs (165 atoms): 120 to 684 s each on 16 vCPUs (AMD EPYC, Intel Xeon).", "HSE06 single point, 4 runs (165 atoms): 611 to 783 s each on 16 vCPUs (AMD EPYC)."]}